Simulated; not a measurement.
{"step": "MoOF* → MoO* + F*", "face": "Mo(321)", "about": "Part of a network of reactions for the thermal atomic layer deposition of Mo on itself. The slab was cut from the crystal at rev-vdW-DF2's lattice (a = 3.149 Å), and is 8.2 Å thick, with its lowest 45% of atoms held. It has narrow (110) terraces, between close-packed steps. In rev-vdW-DF2's tests of this slab with Cl, CO and an adatom, a finer k-mesh than the energies' moved an energy of adsorption by up to 0.02 eV (0.9%), a wider cell (where the site was the same) by 0.010 eV (0.5%), and more held layers by 0.007 eV (0.4%), where the percentages are of those energies' mean size.", "method": "Plane-wave PAW DFT in our DFT code. rev-vdW-DF2 made the structures and vibrations, from starts that learned potentials proposed, and r²SCAN+rVV10, optB88-vdW and RPBE are single points on those structures. optB88-vdW is close kin to rev-vdW-DF2, so their agreement shows little, and RPBE has no dispersion, so it binds large fragments too weakly. A star marks what is adsorbed. Each fragment is alone in its cell on a clean face, where a film that grows is crowded and rough. Energies are electronic, with no zero-point energy unless they say so. The slab is Mo66, with its lowest 30 atoms held, in a cell of 1.11 nm² by 22.5 Å, with a dipole correction. Its k-mesh is 2×2 shifted for structures and 3×3 for energies, which are extrapolated from a Gaussian smearing of 0.2 eV. Each energy had a search for lower electronic states. rev-vdW-DF2's also tested for a magnet, and the other methods have spin only where it found one. Wavenumbers are with the slab held still, so by the reduced mass the stretch of a bond to one of its atoms is too low, by up to about half where that atom is much the lighter. Reactants and products are each at their lowest found, and apart, from runs that aren't among those timed here. Atoms count as bonded within 1.22 times the sum of their covalent radii plus 0.1 Å, and hollows of different stacking aren't told apart.", "search": "The learned potential PET-MAD began 18 scans and 40 guesses with the bonds half made, and refined the lowest, which it also tried at 24 other places. Another learned potential climbed from 32 copies of the lowest tops. DFT tried 2 of the lowest paths, and a lower one may exist. Moves between sites and conformers are taken to be faster than the step. One calculator jumped between all these structures, which is the likely cause of any warning on its trajectory's energy.", "known_errors": ["Against 15 barriers of small molecules on Ru, Rh, Ir and NiAl, derived from measurements (three are those of functionals that match molecular beams, one of them RPBE), the mean absolute error was 0.41 eV (46% of the mean size) in rev-vdW-DF2, 0.50 (55%) in r²SCAN+rVV10, 0.35 (39%) in optB88-vdW and 0.16 (18%) in RPBE. On average rev-vdW-DF2 put the 7 from the gas 0.56 eV (77%) too low, the 5 splittings on the surface 0.29 eV (31%) too low and the 3 recombinations 0.28 eV (22%) too high. In rev-vdW-DF2, 29 differences between them of over 0.2 eV (0.87 on average) were 58% off, and 86% had the right sign. So rev-vdW-DF2 missed our pass mark (0.2 eV and 25%, with differences under 50% off and 85% right in sign). RPBE met it. Trends between faces are barely tested. No measured case had a halogen, a precursor or a large ligand, or was on Mo or a silicide.", "In all 26 whole reactions that were checked against tabulated enthalpies (of metal halides, carbonyls and RuO₄), all four methods put the way from the gaseous precursor to the film too far uphill, by a mean 1.6 to 1.9 eV a molecule (47% to 57% of the mean size). Their spread doesn't show this error, and how it's shared among the steps is unknown.", "A random 162 steps were searched again on PET-MAD alone, about three times as hard and from another seed. In rev-vdW-DF2 its top was over 0.1 eV lower (about 14% of a typical barrier) in 24, and that much higher in 11. Only 10 of the lower ones were converged saddles that lead to the products, and those were at most 0.5 eV lower.", "As a test of the program alone, VASP made r²SCAN+rVV10 single points on the same structures for 1099 steps of smaller fragments without spin. Its barriers differed from our DFT code's by a mean 0.004 eV (0.6% of their mean size), and by at most 0.03."], "outcome": "The top is a saddle that was converged on DFT's forces, with a negative curvature along its mode. DFT relaxations from its two sides gave the structures before and after it. Those could stop at 0.05 eV/Å, so either may be a shelf and no true minimum.", "top_above_the_reactants_eV": {"rev-vdW-DF2": 0.45, "r²SCAN+rVV10": 0.44, "optB88-vdW": 0.44, "RPBE": 0.45, "range": "0.01 eV, 2% of their mean size (0.01 eV without RPBE)"}, "reaction_energy_eV": {"rev-vdW-DF2": -0.49, "r²SCAN+rVV10": -0.59, "optB88-vdW": -0.49, "RPBE": -0.58, "range": "0.10 eV, 19% of their mean size (0.10 eV without RPBE)", "signs": "agree"}, "rates": {"about": "By transition-state theory, at kT/h over the highest in free energy of the top and the two sides, with no tunnelling, diffusion or count of equivalent paths. Where two fragments meet, a constant is per site, and is to be multiplied by both coverages. The adsorbate's atoms vibrate harmonically on a rigid slab, with imaginary modes and those under 50 cm⁻¹ raised to that, which understates the entropy of what is loosely bound.", "°C": [200, 300, 400], "forward": {"rev-vdW-DF2_zero_point_change_to_the_top_eV": -0.03, "rev-vdW-DF2_prefactor_over_the_top_at_300_°C_per_s": "5.3e+12", "log10_rate_constant_per_s": {"rev-vdW-DF2": [8.2, 9.0, 9.6], "r²SCAN+rVV10": [8.3, 9.1, 9.6], "optB88-vdW": [8.3, 9.1, 9.7], "RPBE": [8.2, 9.0, 9.6], "range": [0.1, 0.1, 0.1], "range_without_RPBE": [0.1, 0.1, 0.1]}}, "backward": {"rev-vdW-DF2_zero_point_change_to_the_top_eV": -0.02, "rev-vdW-DF2_prefactor_over_the_top_at_300_°C_per_s": "5.0e+12", "log10_rate_constant_per_s": {"rev-vdW-DF2": [2.8, 4.6, 5.8], "r²SCAN+rVV10": [1.9, 3.8, 5.1], "optB88-vdW": [3.0, 4.7, 5.9], "RPBE": [1.9, 3.8, 5.2], "range": [1.1, 0.9, 0.8], "range_without_RPBE": [1.1, 0.9, 0.8]}}}, "in_rev-vdW-DF2": {"apart": {"MoOF*": "Mo to 6 Mo; F to 1 Mo; O to 2 Mo", "MoO*": "Mo to 6 Mo; O to 2 Mo", "F*": "F to 2 Mo"}, "along_the_path": {"before": {"eV_against_the_top_on_the_structures_mesh": -0.45, "parting_Mo1–F2_Å": 2.02, "bonded": "Mo to 6 Mo; F to 1 Mo; O to 2 Mo"}, "top": {"eV_against_the_top_on_the_structures_mesh": 0.0, "parting_Mo1–F2_Å": 2.79, "bonded": "Mo to 6 Mo; F to 2 Mo; O to 2 Mo"}, "after": {"eV_against_the_top_on_the_structures_mesh": -0.94, "parting_Mo1–F2_Å": 4.9, "bonded": "Mo to 6 Mo; F to 2 Mo; O to 2 Mo"}}, "at_the_top": {"bonds_to_the_slab_Å": {"Mo1–Mo(s)": [2.42, 2.6, 2.79, 2.92, 3.01, 3.05], "F2–Mo(s)": [2.21, 2.21], "O3–Mo(s)": [2.02, 2.08]}, "own_bonds_Å": {"Mo1–O3": 2.02}, "bader_charge_e": -1.42, "bader_charges_e": {"Mo1": 0.42, "F2": -0.74, "O3": -1.09}, "work_function_eV": {"clean": 4.45, "with_it": 4.52}, "d_band_centre_of_the_bonded_atoms_when_clean_eV": -0.19, "largest_move_of_a_slab_atom_Å": 0.14, "wavenumbers_cm-1": "146i 105 127 160 184 309 341 384 497", "structure_Å": "Mo1 0.00 0.00 0.75; F2 2.34 1.38 1.38; O3 -1.49 -1.17 1.47; Mo(s) 1.15 -1.77 -1.41; Mo(s) -0.90 0.12 -1.50; Mo(s) 0.00 2.52 -0.73; Mo(s) 2.08 0.63 -0.68; Mo(s) -0.85 -2.57 0.07; Mo(s) -2.91 -0.66 0.13; Mo(s) 2.93 3.04 0.05"}}, "run_times": ["a search for a fragment's poses with the learned potential PET-MAD (69 atoms): 154 s on 16 vCPUs (AMD EPYC).", "a search for a step's saddles with the learned potential PET-MAD (69 atoms): 637 s on 16 vCPUs (AMD EPYC).", "rev-vdW-DF2 search for a saddle and its ends in our DFT code, with the learned potential PET-MAD choosing the steps (69 atoms): 647 s on 16 vCPUs (AMD EPYC).", "rev-vdW-DF2 relaxation of a slab in our DFT code (66 atoms): 29 s on 16 vCPUs (AMD EPYC).", "rev-vdW-DF2 single point on a slab in our DFT code, with a search for lower electronic states, 3 runs (66 to 69 atoms): 15 to 275 s each on 16 vCPUs (AMD EPYC).", "r²SCAN+rVV10 single point on a slab in our DFT code, with a search for lower electronic states, 2 runs (66 to 69 atoms): 109 to 137 s each on 16 vCPUs (AMD EPYC).", "optB88-vdW single point on a slab in our DFT code, with a search for lower electronic states, 2 runs (66 to 69 atoms): 31 to 54 s each on 16 vCPUs (AMD EPYC).", "RPBE single point on a slab in our DFT code, with a search for lower electronic states, 2 runs (66 to 69 atoms): 29 to 53 s each on 16 vCPUs (AMD EPYC).", "searches for saddles and their ends with a learned potential, and not DFT (69 atoms): 17 s on one shared H100.", "rev-vdW-DF2 force constants of an adsorbate by finite differences in our DFT code (69 atoms): 222 s on 16 vCPUs (AMD EPYC)."]}